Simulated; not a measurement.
{"formula": "UTiCl6", "space_group": "C2/m", "property": "electric field gradients and quadrupole couplings", "method": {"name": "r²SCAN+U+rVV10 (U = 1.4 eV on Ti)", "program": "dft", "known_error": "In our tests on 74 crystals, none a known magnet or with a U, 83 quadrupole couplings lay typically 10% from the measured ones, but small ones can be far off, and in four salts with nearly degenerate d orbitals Fe's Mössbauer splittings were mostly 1.6 to 3 times too large."}, "notes": ["The gradients are for atoms at rest. Vzz is the tensor's principal value of largest size. A coupling is the size of eQVzz/h, for the isotope's tabulated quadrupole moment Q (Stone, IAEA, INDC(NDS)-0833, 2021). A site's number counts its element's sites in the structure's order.", "Spin–orbit coupling is left out, which can move the gradients at and beside U. In our tests it moved some heavy elements' by next to nothing, and Bi's in Bi₂Se₃ by over half.", "The gradients are those of the magnetic state, whose order, uneven filling of the orbitals or slight distortion can give a site a gradient or an asymmetry that the structure's symmetry forbids. Where it makes a site's atoms differ, the largest is given. An NQR line leaves out the hyperfine field of that order, which would split it.", "The remaining notes are on the crystal's structure and ground state.", "A partly filled 5f shell has several states in r²SCAN, and a calculation can end in one that is up to 0.1 eV per atom above the lowest, with another gap and another ranking of the magnetic orders. In our tests against measurement, r²SCAN bound uranium's fluorides and chlorides too strongly, by 0.06 to 0.24 eV per atom, and most at its highest valences.", "The ground state's moments on uranium are the spins alone, without the orbital moments that spin–orbit coupling brings. The real moments on uranium, and their order, may be quite different, or they may vanish.", "r²SCAN puts the filled 5f levels of uranium too high and the empty ones too low, so the real gap may be much wider than r²SCAN's, as it was by 1.5 to 2 eV in our tests of three dioxides.", "r²SCAN+U+rVV10 can choose the wrong magnetic order, or give one to a crystal that really has none."], "caution": "The crystal's structure or ground state is in some doubt; see the notes after the results.", "values": {"sites": {"U": {"Vzz_1e21_V_per_m2": null}, "Ti": {"Vzz_1e21_V_per_m2": -4.86, "asymmetry": 0.44, "isotope": "49Ti", "quadrupole_coupling_size_MHz": 29.0, "highest_NQR_line_MHz": 6.1}, "Cl1": {"Vzz_1e21_V_per_m2": 9.26, "asymmetry": 0.08, "Vzz_axis": "along its bonds to Ti and U", "isotope": "35Cl", "quadrupole_coupling_size_MHz": 18.3, "highest_NQR_line_MHz": 9.15}, "Cl2": {"Vzz_1e21_V_per_m2": -6.16, "asymmetry": 0.55, "Vzz_axis": "at 90° to its shortest bond (to Ti)", "isotope": "35Cl", "quadrupole_coupling_size_MHz": 12.2, "highest_NQR_line_MHz": 6.38}}}, "structure": {"cell": {"a": 6.427, "b": 10.948, "c": 6.347, "beta": 108.01}, "sites": [["U", "2a", 0, 0, 0], ["Ti", "2d", 0, 0.5, 0.5], ["Cl", "4i", 0.2527, 0, 0.7372], ["Cl", "8j", 0.2303, 0.3383, 0.741]], "relaxed_in": "r²SCAN+U+rVV10 (U = 1.4 eV on Ti)", "starting_structure": "a calculated one from the Alexandria database"}, "ground_state": {"method": "r²SCAN+U+rVV10", "program": "dft", "energy_above_hull_meV_per_atom": 77, "magnetic_order": "antiferromagnetic"}, "notes_on_the_results": {"notes": ["In 10²¹ V/m², Vzz comes out as +13.2 (asymmetry 0.73) at U. That isn't given as a value, since the f shell may be partly filled, and this calculation can't be relied on for which of its orbitals are filled.", "By Löwdin's projections, Cl1's p orbital along the axis of Vzz holds 1.71 electrons, and the two across it 1.87 each on average; Cl2's p orbital along the axis of Vzz holds 1.86 electrons, and the two across it 1.75 each on average. These counts move charge from anions to cations, so they compare only between sites with like neighbours, and to about 0.03 electron. In our tests an imbalance of under 0.2 electron followed the gradient poorly.", "The remaining notes are on the crystal's structure and ground state.", "The electrons with a U may settle in several states, and this is the lowest that a search found in this cell.", "The ground state's band edges weren't searched for again with spin–orbit coupling, so its gap with that may be too wide."]}, "run_times": {"this_property": ["r²SCAN+U+rVV10 single point with electric field gradients (32 atoms, 60 k-points, spin-polarised): 49 min on 16 vCPUs (Intel Xeon).", "r²SCAN+U+rVV10 single point (32 atoms, 60 k-points, spin-polarised): 46 min on 16 vCPUs (Intel Xeon).", "Together these used 25 vCPU-hours."]}}